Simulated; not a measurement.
{"formula": "Sr2Pt4Al3Sn", "space_group": "P-4m2", "property": "surface energy and work function", "of": {"face": "(1 1 2)", "termination": "Al, with Pt at 0.12 Å beneath it as cut"}, "method": {"name": "r²SCAN on a slab", "program": "dft", "known_error": "In our r²SCAN tests, work functions were 0.2 eV too low on average and up to 0.7 (37 faces of 16 crystals), and five elements' mean surface energies within 21% of measurement; compounds' are untested."}, "notes": ["The surface stress is rough: in our test on one face of a metal, it went from 0.8 to 1.9 N/m with the mesh and the thickness.", "The cut breaks 10.5 Sr–Al (3.42 to 3.61 Å), 10.5 Sr–Pt (3.31 to 3.41 Å), 7.9 Pt–Al (2.54 to 2.65 Å), 2.6 Al–Sn (3.18 Å), 2.6 Pt–Sn (2.65 Å) and 2.6 Sr–Sn (3.47 Å) bonds per nm², for the two new faces together.", "The slab is bare and stoichiometric. A learned potential (PET-OMat) chose its cut and starting positions, from which r²SCAN relaxed it. A reconstruction may have been missed, and no other thickness was tried.", "The values leave out spin–orbit coupling."], "values": {"surface_energy_J_per_m2": 0.97, "work_function_eV": 3.67, "tensile_surface_stress_averaged_over_directions_N_per_m": 1.3, "outer_atoms_move_out_from_slab_middle_A": {"Al": -0.36}}, "structure": {"cell": {"a": 4.491, "c": 10.173}, "sites": [["Sr", "2g", 0, 0.5, 0.2396], ["Pt", "1a", 0, 0, 0], ["Pt", "1b", 0.5, 0.5, 0], ["Pt", "2g", 0, 0.5, 0.6384], ["Al", "1c", 0.5, 0.5, 0.5], ["Al", "2g", 0, 0.5, 0.8843], ["Sn", "1d", 0, 0, 0.5]], "relaxed_in": "r²SCAN", "starting_structure": "a calculated one from the Alexandria database", "slab": {"atoms": 40, "thickness_A": 10.8, "surface_cell": {"a": 6.35, "b": 11.99, "gamma": 90.0}}}, "ground_state": {"method": "r²SCAN", "program": "dft", "energy_above_hull_meV_per_atom": 41, "magnetic_order": "none"}, "run_times": {"this_property": ["The learned potential PET-OMat, first guess at the structure, which DFT may not use (10 atoms): 10 s on 4 vCPUs (AMD EPYC).", "The learned potential PET-OMat, screening and relaxations of candidate slabs, 3 runs (at most 112 atoms): from 32 s (1 face) to 4.5 min (13 faces) on 16 vCPUs (AMD EPYC), summing to 5.9 min.", "r²SCAN relaxation in a fixed cell, 4 runs (cell with vacuum): from 56 s (40 atoms, 45 k-points, 4 steps) to 2.6 min (40 atoms, 45 k-points, 5 steps) on 16 vCPUs, summing to 6.2 min.", "r²SCAN single point, 7 runs: from 27 s (10 atoms, 1,170 k-points) to 2.5 min (40 atoms, 91 k-points, cell with vacuum) on 16 vCPUs (Intel Xeon), summing to 10 min.", "Together these used 6.0 vCPU-hours.", "These runs were for 4 cuts of its faces together."]}}